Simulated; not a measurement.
{"formula": "Ca3YSn12", "space_group": "P4/mmm", "property": "Mössbauer parameters", "of": {"nucleus": "119Sn"}, "method": {"name": "r²SCAN", "program": "dft", "known_error": "In our tests its isomer shifts missed 27 measured ones by 0.12 mm/s on average, and its splittings were typically a quarter off, and too large for tin(II)."}, "notes": ["The parameters are for atoms at rest. Velocities are for the γ ray of 23.87 keV. The splitting has the sign of eQVzz, for the excited level's tabulated quadrupole moment Q of −132 mb (Stone, IAEA, INDC(NDS)-0833, 2021). A site's number counts its element's sites in the structure's order.", "The isomer shift is against CaSnO₃ or SnO₂, from the density at the nucleus by a straight line that is fitted to the measured shifts of 27 sites. How well it ranks similar crystals hasn't been tested.", "Spin–orbit coupling is left out, which can move the gradients at and beside Sn. In our tests it moved some heavy elements' by next to nothing, and Bi's in Bi₂Se₃ by over half.", "The remaining notes are on the crystal's structure and ground state.", "r²SCAN puts grey tin, the reference for Sn, about 0.1 eV per atom too far below white tin, the metal (against the real difference in Mehl et al., arXiv:2010.07168). So a metal's formation energy can be about 0.1 eV too high for each Sn atom, as our fit to measured intermetallics also finds, with a wide scatter. That changes its energy above the hull only where elemental Sn is a competing phase."], "values": {"sites": {"Sn1": {"isomer_shift_mm_per_s": 2.58, "quadrupole_splitting_mm_per_s": -1.1, "Vzz_1e21_V_per_m2": 13.3, "asymmetry": 0, "Vzz_axis": "along c"}, "Sn2": {"isomer_shift_mm_per_s": 2.46, "quadrupole_splitting_mm_per_s": -1.28, "Vzz_1e21_V_per_m2": 15.5, "asymmetry": 0, "Vzz_axis": "along c"}, "Sn3": {"isomer_shift_mm_per_s": 2.59, "quadrupole_splitting_mm_per_s": -1.12, "Vzz_1e21_V_per_m2": 13.5, "asymmetry": 0, "Vzz_axis": "along c"}, "Sn4": {"isomer_shift_mm_per_s": 2.57, "quadrupole_splitting_mm_per_s": -1.07, "Vzz_1e21_V_per_m2": 12.9, "asymmetry": 0.02, "Vzz_axis": "at right angles to c"}, "Sn5": {"isomer_shift_mm_per_s": 2.53, "quadrupole_splitting_mm_per_s": -1.23, "Vzz_1e21_V_per_m2": 14.8, "asymmetry": 0.01, "Vzz_axis": "at right angles to c"}}, "mean_isomer_shift_mm_per_s": 2.55}, "structure": {"cell": {"a": 4.731, "c": 18.868}, "sites": [["Ca", "1a", 0, 0, 0], ["Ca", "2g", 0, 0, 0.252], ["Y", "1b", 0, 0, 0.5], ["Sn", "1c", 0.5, 0.5, 0], ["Sn", "1d", 0.5, 0.5, 0.5], ["Sn", "2h", 0.5, 0.5, 0.2498], ["Sn", "4i", 0, 0.5, 0.1254], ["Sn", "4i", 0, 0.5, 0.3763]], "relaxed_in": "r²SCAN", "starting_structure": "a calculated one from the Alexandria database"}, "ground_state": {"method": "r²SCAN", "program": "dft", "energy_above_hull_meV_per_atom": 56, "magnetic_order": "none"}, "notes_on_the_results": {"notes": ["By Löwdin's projections, Sn2's valence shell holds 1.53 s and 2.56 p electrons, of which the p orbital along the axis of Vzz holds 0.72 electrons, and the two across it 0.92 each on average; Sn3's valence shell holds 1.58 s and 2.55 p electrons, of which the p orbital along the axis of Vzz holds 0.72 electrons, and the two across it 0.91 each on average; Sn5's valence shell holds 1.56 s and 2.56 p electrons, of which the p orbital along the axis of Vzz holds 0.72 electrons, and the two across it 0.92 each on average. These counts move charge from anions to cations, so they compare only between sites with like neighbours, and to about 0.03 electron. In our tests an imbalance of under 0.2 electron followed the gradient poorly. In a few test crystals an s electron was worth about +3.6 mm/s of shift, and a p electron −0.4."]}, "run_times": {"this_property": ["r²SCAN single point with electric field gradients, 2 runs (16 atoms): 10 s (484 k-points) and 10 s (256 k-points) on 16 vCPUs (AMD EPYC).", "r²SCAN single point (16 atoms, 512 k-points): 31 s on 16 vCPUs (AMD EPYC).", "Together these used 14 vCPU-minutes."]}}